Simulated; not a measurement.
{"material": "amorphous SiO₂/largely crystalline HfO₂ with an oxide layer of 75% Ta and 25% Mo", "family": "dipole layers between amorphous silica and largely crystalline hafnia", "design": {"dopant": "Mo", "codopant": "Ta", "share": 75}, "added_cations_1e14_per_cm2": {"Mo": 1.81, "Ta": 5.44}, "method": "Learned potentials made this structure. NEP89 quenched the two films, and PET-MAD relaxed them, and then, with every mass set to 25 u, melted the middle of the stack at 5000 K, held it at 3200 K for 4.5 ps, cooled it to 1400 K in 9 ps and then to 100 K, and relaxed it. r²SCAN at 500 eV (PAW, Γ point, dipole correction) then relaxed it for up to 12 steps, towards 0.12 eV/Å. Atoms tagged 0 stayed where the potentials put them, and those tagged 2 moved as one body. The undoped stacks' and crystalline oxides' values were calculated beforehand in the DFT code, with the same PAW files. A threshold shift is the vacuum step of a blank, which is the same stack with a layer of HfO₂, less this stack's.", "check_against_measurements": "This method missed its check: for six elements, differences between mean shifts were 0.32 V off, where 0.25 was allowed and predicting no change gives 0.44. That supports a large change's direction, and not its size. The other quantities are unchecked. No measured shift was compared for Mo.", "limits": "There is no silicon channel, gate metal or fixed charge, and the layer was put at the interface by hand. The potentials have no explicit long-range electrostatics. PET-MAD's energies favour large dipoles more than r²SCAN's do, so it probably exaggerates differences between layers. The slab's free faces can set its gap. The melt's height is fixed by an assumed volume for each oxide, which the added thickness mostly repeats.", "note": "This is one small glass. Its step scatters from glass to glass by 0.6 to 1.2 V, depending on the layer, so only the mean of many is a prediction. A state's shares are as the DFT code divides it among the atoms, and another division would give other shares.", "zero_of_the_shifts": "The blank only adds HfO₂ to HfO₂, which should shift nothing, yet its vacuum step lies 0.26 ± 0.05 V from that of the stack with no layer, for an unknown cause. So the zero of these shifts is unsure by about that much, and those from the blank were mostly more negative than the measured ones.", "threshold_shift_of_all_cells_V": {"mean": -0.332, "standard_error": 0.071, "cells": 123, "mean_from_the_stack_with_no_layer": -0.061}, "r2SCAN": {"vacuum_step_hafnia_less_silica_eV": 1.655, "slab_gap_eV": 1.913, "highest_filled_state_shares": {"O": 0.94, "Si": 0.0, "Hf": 0.05, "Ta": 0.0, "Mo": 0.0}, "lowest_empty_state_shares": {"O": 0.38, "Si": 0.02, "Hf": 0.02, "Ta": 0.04, "Mo": 0.55}, "threshold_shift_V": -2.109, "largest_force_left_eV_per_angstrom": 0.115, "dopants": {"Mo": {"effective_coordination_number": 4.89, "oxygen_bond_angstrom": 1.853, "share_of_its_oxygens_on_Si": 0.09, "share_of_its_oxygens_on_Hf": 0.55}, "Ta": {"effective_coordination_number": 5.18, "oxygen_bond_angstrom": 1.941, "share_of_its_oxygens_on_Si": 0.13, "share_of_its_oxygens_on_Hf": 0.7}}, "Si_O_Si_bridges": 44, "oxygens_on_one_Si": 7, "O_O_bonds": 0}, "structure_from_the_learned_potentials": {"cell_angstrom": [10.5, 10.5, 30.0], "elements": "O O Si Si Si O O O Si O O Si O O Si O Si O Si Si O O O O O Si O Si O O O O Si O Si Si O O Si O O O O Si O O O O O O Si O O Si O O O O O O Si O Si O Si Si O O O Si Si O O O O O O O Hf O O Hf O Hf O Hf Hf O Hf O Hf Hf O O Hf O O O Hf O O O O O O Hf O O Hf O O Hf O O Hf O Hf O Hf O Hf Hf Hf O Hf O Hf O O O Hf O O O O O O O O O Hf O O Hf O Ta O O Ta O O O O O Ta O Ta O Ta O O Mo O Mo O O O O O O O Ta O", "tags": "11100011100110011011101000011110000000100010011110101111001111101011100022111121112122111221121122212221122111211111211112212211121212112211111211111111111111111111111111111", "positions_angstrom": [[4.563, 9.805, 10.702], [8.168, 1.374, 12.856], [0.97, 6.604, 11.056], [5.177, 0.056, 6.767], [10.236, 8.836, 7.153], [8.065, 0.122, 8.466], [0.884, 3.315, 13.771], [9.686, 0.809, 10.311], [6.687, 1.255, 12.321], [1.141, 4.42, 7.546], [4.697, 5.555, 5.586], [0.104, 4.223, 12.662], [0.484, 0.546, 15.722], [2.021, 5.082, 5.182], [1.091, 3.98, 5.98], [1.892, 7.714, 11.781], [4.815, 9.397, 12.266], [6.965, 6.523, 6.73], [9.069, 10.045, 9.569], [4.803, 4.843, 9.381], [1.332, 6.354, 9.481], [5.476, 10.496, 8.33], [8.145, 6.844, 9.107], [4.266, 1.364, 6.368], [8.49, 2.088, 6.737], [3.159, 6.142, 5.712], [2.283, 10.496, 5.396], [5.265, 0.472, 9.842], [1.111, 5.23, 11.896], [1.502, 1.818, 10.484], [5.127, 6.285, 10.088], [9.384, 10.019, 6.357], [2.674, 8.983, 5.91], [4.204, 9.258, 6.488], [2.622, 1.268, 6.38], [8.585, 3.684, 6.393], [8.774, 4.814, 7.574], [2.877, 6.382, 7.299], [2.541, 1.545, 9.383], [6.706, 0.15, 6.161], [2.934, 7.616, 5.028], [1.292, 8.655, 6.742], [0.332, 0.882, 12.731], [8.154, 0.487, 6.888], [1.854, 2.555, 5.802], [8.302, 9.028, 10.567], [3.202, 4.551, 9.122], [3.449, 3.468, 12.519], [5.241, 3.739, 10.468], [9.471, 7.399, 6.96], [4.987, 3.764, 12.093], [7.084, 4.106, 5.803], [7.415, 6.681, 11.533], [0.062, 1.629, 11.362], [6.507, 1.075, 10.664], [5.298, 7.874, 12.257], [10.009, 3.853, 5.547], [5.543, 4.683, 7.95], [3.424, 9.409, 13.079], [9.941, 7.078, 11.098], [8.468, 7.406, 10.576], [4.302, 4.565, 14.684], [2.397, 8.157, 13.277], [2.164, 1.002, 7.94], [5.809, 6.524, 11.576], [2.068, 5.464, 8.363], [10.046, 3.159, 11.556], [4.055, 1.61, 9.716], [5.898, 2.607, 12.728], [8.352, 6.4, 7.592], [6.032, 5.204, 6.476], [10.206, 9.215, 8.733], [9.363, 3.26, 23.327], [1.858, 10.12, 22.708], [2.05, 1.727, 21.164], [0.293, 1.249, 19.278], [1.328, 8.705, 17.941], [3.353, 1.766, 15.048], [3.3, 8.521, 23.157], [9.768, 5.662, 16.371], [4.818, 7.982, 18.554], [0.678, 10.422, 20.89], [9.942, 8.604, 24.972], [5.859, 3.605, 22.043], [1.888, 1.525, 24.633], [3.069, 1.484, 22.97], [8.709, 1.133, 19.404], [4.979, 5.592, 22.208], [4.512, 0.553, 16.222], [4.117, 3.302, 23.123], [8.675, 1.341, 23.123], [0.874, 6.442, 20.809], [2.353, 5.028, 21.061], [6.799, 4.676, 23.868], [6.024, 10.471, 22.02], [2.627, 10.401, 19.658], [9.754, 6.954, 23.086], [7.201, 7.667, 24.898], [5.925, 6.54, 23.947], [4.969, 5.766, 19.636], [9.868, 10.095, 22.832], [1.493, 3.476, 22.834], [1.969, 8.572, 24.787], [6.683, 2.034, 22.908], [9.887, 1.639, 21.451], [0.614, 6.847, 24.547], [1.712, 6.736, 22.848], [4.527, 1.084, 21.227], [8.604, 5.05, 19.634], [0.316, 4.984, 19.073], [1.881, 4.951, 24.856], [2.929, 8.493, 19.241], [9.132, 3.15, 19.46], [2.145, 6.911, 16.359], [0.464, 6.742, 17.666], [7.499, 4.463, 21.239], [8.708, 5.164, 23.088], [8.654, 10.188, 14.876], [9.616, 1.26, 14.325], [4.542, 3.324, 20.207], [3.293, 4.748, 19.26], [3.012, 5.097, 23.148], [0.5, 3.309, 24.528], [6.637, 8.999, 20.583], [8.371, 8.463, 23.493], [9.884, 1.344, 24.815], [5.638, 7.198, 20.977], [9.938, 5.045, 21.347], [2.194, 4.517, 15.763], [7.368, 10.257, 23.491], [0.539, 3.074, 20.351], [9.904, 5.134, 24.868], [9.983, 8.318, 16.472], [5.385, 8.312, 22.71], [7.39, 6.912, 22.391], [3.657, 7.981, 21.094], [3.93, 6.687, 24.208], [4.296, 10.444, 23.395], [9.438, 5.081, 13.392], [9.366, 9.738, 20.158], [8.117, 8.492, 19.234], [7.33, 0.966, 20.767], [4.444, 1.146, 18.088], [0.676, 10.194, 24.421], [3.162, 6.88, 13.952], [2.782, 3.36, 14.374], [7.318, 7.586, 17.359], [7.129, 4.689, 17.916], [3.545, 1.65, 19.681], [1.234, 8.632, 14.272], [4.185, 5.192, 17.413], [7.946, 7.57, 14.766], [1.162, 8.425, 20.642], [5.824, 2.432, 15.934], [8.623, 5.859, 14.946], [7.497, 2.049, 17.905], [5.763, 6.406, 17.925], [6.095, 9.847, 15.916], [1.133, 9.36, 16.068], [3.028, 9.778, 16.266], [8.171, 10.0, 17.844], [7.25, 3.173, 16.586], [7.188, 4.831, 15.377], [3.547, 6.009, 15.594], [7.14, 6.657, 19.584], [2.29, 2.997, 18.985], [8.675, 2.66, 15.57], [9.64, 7.07, 19.297], [5.478, 5.257, 12.5], [2.158, 6.565, 19.035], [5.846, 10.463, 12.912], [7.8, 9.088, 16.108], [5.07, 6.899, 16.045]]}, "structure_after_r2SCAN": {"cell_angstrom": [10.5, 10.5, 30.0], "elements": "O O Si Si Si O O O Si O O Si O O Si O Si O Si Si O O O O O Si O Si O O O O Si O Si Si O O Si O O O O Si O O O O O O Si O O Si O O O O O O Si O Si O Si Si O O O Si Si O O O O O O O Hf O O Hf O Hf O Hf Hf O Hf O Hf Hf O O Hf O O O Hf O O O O O O Hf O O Hf O O Hf O O Hf O Hf O Hf O Hf Hf Hf O Hf O Hf O O O Hf O O O O O O O O O Hf O O Hf O Ta O O Ta O O O O O Ta O Ta O Ta O O Mo O Mo O O O O O O O Ta O", "tags": "11100011100110011011101000011110000000100010011110101111001111101011100022111121112122111221121122212221122111211111211112212211121212112211111211111111111111111111111111111", "positions_angstrom": [[4.522, 9.666, 10.693], [8.147, 1.103, 12.83], [0.93, 6.528, 11.018], [5.177, 0.056, 6.767], [10.236, 8.836, 7.153], [8.065, 0.122, 8.466], [0.945, 3.21, 13.619], [9.625, 0.7, 10.374], [6.659, 1.124, 12.321], [1.141, 4.42, 7.546], [4.697, 5.555, 5.586], [0.074, 4.096, 12.592], [0.33, 0.163, 15.78], [2.021, 5.082, 5.182], [1.091, 3.98, 5.98], [1.903, 7.568, 11.756], [4.75, 9.282, 12.28], [6.965, 6.523, 6.73], [9.026, 9.984, 9.576], [4.807, 4.809, 9.391], [1.285, 6.362, 9.428], [5.476, 10.496, 8.33], [8.135, 6.797, 9.106], [4.266, 1.364, 6.368], [8.49, 2.088, 6.737], [3.159, 6.142, 5.712], [2.283, 10.496, 5.396], [5.223, 0.363, 9.869], [1.026, 5.096, 11.743], [1.441, 1.633, 10.53], [5.136, 6.238, 10.106], [9.384, 10.019, 6.357], [2.674, 8.983, 5.91], [4.204, 9.258, 6.488], [2.622, 1.268, 6.38], [8.585, 3.684, 6.393], [8.774, 4.814, 7.574], [2.877, 6.382, 7.299], [2.492, 1.428, 9.438], [6.706, 0.15, 6.161], [2.934, 7.616, 5.028], [1.292, 8.655, 6.742], [0.301, 0.729, 12.792], [8.154, 0.487, 6.888], [1.854, 2.555, 5.802], [8.225, 8.953, 10.525], [3.202, 4.571, 9.125], [3.487, 3.239, 12.433], [5.25, 3.663, 10.423], [9.471, 7.399, 6.96], [5.006, 3.647, 12.064], [7.084, 4.106, 5.803], [7.415, 6.569, 11.532], [0.003, 1.487, 11.441], [6.478, 0.943, 10.668], [5.331, 7.795, 12.285], [10.009, 3.853, 5.547], [5.543, 4.683, 7.95], [3.371, 9.215, 13.104], [9.925, 7.068, 11.082], [8.438, 7.342, 10.588], [4.255, 4.304, 14.599], [2.366, 7.935, 13.29], [2.164, 1.002, 7.94], [5.806, 6.438, 11.605], [2.068, 5.464, 8.363], [9.972, 3.013, 11.533], [4.002, 1.489, 9.775], [5.998, 2.549, 12.683], [8.352, 6.4, 7.592], [6.032, 5.204, 6.476], [10.206, 9.215, 8.733], [9.246, 2.803, 23.265], [1.74, 9.664, 22.646], [1.942, 1.3, 21.099], [0.185, 0.809, 19.229], [1.178, 8.281, 17.926], [3.262, 1.43, 14.94], [3.182, 8.064, 23.095], [9.625, 5.26, 16.358], [4.704, 7.574, 18.544], [0.555, 9.98, 20.833], [9.824, 8.148, 24.91], [5.746, 3.145, 22.009], [1.77, 1.069, 24.571], [2.951, 1.027, 22.908], [8.597, 0.715, 19.348], [4.859, 5.138, 22.147], [4.367, 0.201, 16.163], [4.0, 2.846, 23.061], [8.557, 0.885, 23.06], [0.759, 6.004, 20.771], [2.219, 4.562, 20.98], [6.681, 4.22, 23.806], [5.906, 10.023, 21.973], [2.535, 9.965, 19.603], [9.637, 6.498, 23.024], [7.083, 7.21, 24.836], [5.808, 6.084, 23.885], [4.869, 5.314, 19.574], [9.751, 9.639, 22.77], [1.375, 3.02, 22.772], [1.851, 8.115, 24.725], [6.57, 1.571, 22.855], [9.775, 1.203, 21.391], [0.497, 6.39, 24.485], [1.594, 6.279, 22.786], [4.422, 0.661, 21.177], [8.487, 4.608, 19.589], [0.192, 4.557, 18.988], [1.763, 4.495, 24.794], [2.799, 8.062, 19.222], [9.022, 2.722, 19.404], [2.011, 6.551, 16.293], [0.336, 6.304, 17.646], [7.372, 4.014, 21.166], [8.59, 4.707, 23.026], [8.499, 9.8, 14.806], [9.498, 0.877, 14.384], [4.429, 2.9, 20.143], [3.185, 4.321, 19.195], [2.894, 4.64, 23.086], [0.382, 2.852, 24.466], [6.537, 8.545, 20.547], [8.253, 8.007, 23.431], [9.766, 0.887, 24.753], [5.531, 6.736, 20.932], [9.824, 4.595, 21.277], [2.179, 4.152, 15.724], [7.25, 9.8, 23.429], [0.434, 2.641, 20.309], [9.787, 4.678, 24.806], [9.848, 7.919, 16.402], [5.267, 7.855, 22.648], [7.273, 6.451, 22.33], [3.534, 7.503, 21.041], [3.812, 6.231, 24.146], [4.178, 9.988, 23.333], [9.42, 4.931, 13.341], [9.256, 9.305, 20.099], [8.005, 8.071, 19.197], [7.213, 0.516, 20.697], [4.325, 0.774, 18.018], [0.558, 9.737, 24.359], [3.12, 6.64, 13.915], [2.773, 3.068, 14.29], [7.198, 7.198, 17.314], [7.009, 4.259, 17.812], [3.432, 1.23, 19.638], [1.146, 8.352, 14.238], [4.068, 4.839, 17.34], [7.767, 7.214, 14.735], [1.053, 7.984, 20.596], [5.708, 2.081, 15.878], [8.508, 5.53, 14.923], [7.441, 1.619, 17.787], [5.637, 6.03, 17.889], [5.964, 9.507, 15.878], [0.998, 8.972, 16.084], [2.895, 9.419, 16.261], [8.058, 9.59, 17.802], [7.155, 2.791, 16.528], [7.107, 4.434, 15.254], [3.454, 5.697, 15.556], [7.03, 6.221, 19.511], [2.178, 2.572, 18.925], [8.619, 2.328, 15.498], [9.524, 6.643, 19.273], [5.449, 5.153, 12.484], [2.041, 6.128, 18.976], [5.719, 10.406, 12.915], [7.65, 8.715, 16.076], [4.96, 6.59, 16.031]]}, "run_times": ["melt and quench of 2 cells with the learned potential PET-MAD, 64 runs (173 atoms): 2,261 to 5,002 s each on 4 vCPUs (AMD EPYC, Intel Xeon).", "r²SCAN relaxation, 128 runs (173 atoms): 143 to 1,154 s each on 16 vCPUs (AMD EPYC, Intel Xeon).", "HSE06 single point, 4 runs (173 atoms): 465 to 1,065 s each on 16 vCPUs (AMD EPYC, Intel Xeon)."]}